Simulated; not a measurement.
{"formula": "Ac3InO6", "space_group": "Cmc2_1", "property": "orbital make-up of the electronic states", "method": {"name": "r²SCAN, with Löwdin's projections of the states", "program": "our DFT code", "known_error": "In our tests on 61 crystals, our DFT code and VASP agreed within 0.05 eV on a centre and 1 point on a share nine times in ten, but another choice of orbitals often changes a share by 10 to 60% of itself, and typically moves a centre by 0.1 eV, or by 0.3 for an early metal's d and 0.7 for a metal's p."}, "notes": ["Our DFT code projects the states on free atoms' orbitals, made orthogonal by Löwdin's method, and our own script averages over energy, so counts and shares are approximate.", "A shell's centre is the mean energy of the middle 80% of its filled states, over all its element's atoms, and its marks are the means around their 10% and 90% points. Its count includes its share of the bonds, so a formally empty shell has one too.", "What a shell has below the lowest energy that is counted, as in the 2s bands of N, O and F, is left out, so its count can be short.", "Energies are from the valence-band top, and states are counted down to −12 eV, or −17 for In 5s. A shell may have gaps between its marks, so its centre is a mean and needn't be a level. Weight in a distant band can pull a mark far out, and the centre too.", "The shares of the highest filled and the lowest empty state are means over any states that are degenerate with them. Those within 0.3 eV can differ, since a flatter band nearby can outweigh that state.", "The d shell of Ac is wide enough to take in part of the neighbours' states, so its weight in the filled states can be too high.", "The f shell of Ac is empty in the free atom, so its count is mixed in from other states, and its weight in the filled states depends much on the projection.", "r²SCAN puts the empty f levels of Ac too low, so their share of the lowest empty states can be too high.", "These states are calculated without spin–orbit coupling, which would split In 5p.", "The remaining notes are on the crystal's structure and ground state.", "The gap in r²SCAN is typically 20 to 30% too narrow, by our tests.", "With spin–orbit coupling a gap in r²SCAN is usually too narrow, so it needn't be nearer the real one than the gap without."], "caution": "Some of these results are doubtful; see the notes after them.", "structure": {"cell": {"a": 9.8, "b": 12.321, "c": 6.006}, "sites": [["In", "4a", 0, 0.1877, 0], ["Ac", "4a", 0, 0.3955, 0.433], ["Ac", "8b", 0.1952, 0.1071, 0.471], ["O", "4a", 0, 0.0357, 0.1507], ["O", "4a", 0, 0.2163, 0.665], ["O", "8b", 0.1563, 0.2619, 0.1808], ["O", "8b", 0.1588, 0.4882, 0.704]], "relaxed_in": "r²SCAN", "starting_structure": "a calculated one from the Alexandria database"}, "values": {"filled_shells": {"In 5s": {"electrons_per_atom": 0.6, "centre_eV": -4.22, "lower_mark_eV": -5.4, "upper_mark_eV": -3.5}, "In 5p": {"electrons_per_atom": 0.7, "centre_eV": -2.18, "lower_mark_eV": -2.9, "upper_mark_eV": -1.1}, "Ac 6d": {"electrons_per_atom": 1.1, "centre_eV": -1.68, "lower_mark_eV": -3.5, "upper_mark_eV": -0.6}, "Ac 5f": {"electrons_per_atom": 0.4, "centre_eV": -1.2, "lower_mark_eV": -4.8, "upper_mark_eV": -0.3}, "O 2p": {"electrons_per_atom": 4.8, "centre_eV": -1.21, "lower_mark_eV": -2.8, "upper_mark_eV": -0.3}}, "shares_within_0.3_eV_of_the_valence_band_top_percent": {"O 2p": 88, "Ac 5f": 4, "Ac 6d": 2, "the rest": 6}, "shares_within_0.3_eV_of_the_conduction_band_bottom_percent": {"O 2p": 18, "In 5s": 17, "Ac 5f": 3, "Ac 6d": 3, "In 5p": 2, "the rest": 57}, "shares_of_the_highest_filled_state_percent": {"O 2p": 90, "Ac 5f": 4, "Ac 6d": 1, "the rest": 5}, "shares_of_the_lowest_empty_state_percent": {"In 5s": 16, "O 2p": 15, "Ac 5f": 3, "Ac 6d": 2, "In 5p": 1, "the rest": 62}}, "ground_state": {"method": "r²SCAN", "program": "our DFT code", "energy_above_hull_meV_per_atom": 30, "magnetic_order": "none"}, "notes_on_the_results": {"notes": ["The rest of the states lies in shells that aren't named, such as most elements' outer s, or in no orbital, as between the atoms. At the conduction-band bottom it is so large that the named shells are a poor description. Most metals' empty p shells aren't projected on, so their neighbours' counts and shares take in part of that weight.", "The remaining notes are on the crystal's structure and ground state.", "Learned potentials relaxed some other structures of this formula and put them higher, and DFT didn't calculate them, so one may still be lower."]}, "run_times": {"this_property": ["Our DFT code, r²SCAN single point with density of states (20 atoms, 4×4×4 k-mesh, 576-point k-mesh for the density of states): 3.1 min on 16 vCPUs (Intel Xeon)."]}}